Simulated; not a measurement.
{"fragment": "AlH2(N(CH3)2)", "formula": "AlC2H8N", "face": "θ-CuAl₂(001)", "about": "Part of a network of reactions for the thermal atomic layer deposition of CuAl2 on itself. The slab was cut from the crystal at rev-vdW-DF2's lattice (a = 6.044, c = 4.870 Å), and is 7.1 Å thick, with its lowest 55% of atoms held and Al outermost. In rev-vdW-DF2 it had the lowest surface energy of 29 endings of 9 low-index faces that aren't polar, each in its smallest cell, at chemical potentials midway between those of the film's equilibria with its two neighbouring solids. In rev-vdW-DF2's tests of this slab with Cl, CO and an adatom, a finer k-mesh than the energies' moved an energy of adsorption by up to 0.07 eV (5.8%), a wider cell (where the site was the same) by 0.02 eV (1.8%), and more held layers by 0.10 eV (8.0%), where the percentages are of those energies' mean size. The film is taken to be this form of the crystal, though it may grow in another, or be amorphous.", "method": "Plane-wave PAW DFT. rev-vdW-DF2 made the structures and vibrations, from starts that learned potentials proposed, and r²SCAN+rVV10, optB88-vdW and RPBE are single points on those structures. optB88-vdW is close kin to rev-vdW-DF2, so their agreement shows little, and RPBE has no dispersion, so it binds large fragments too weakly. A star marks what is adsorbed. Each fragment is alone in its cell on a clean face, where a film that grows is crowded and rough. Energies are electronic, with no zero-point energy unless they say so. The slab is Al64Cu24, with its lowest 48 atoms held, in a cell of 1.46 nm² by 25 Å, with a dipole correction. Its k-mesh is 3×3 for structures and 3×3 for energies, which are extrapolated from a Gaussian smearing of 0.2 eV. Each energy had a search for lower electronic states. rev-vdW-DF2's also tested for a magnet, and the other methods have spin only where it found one. Free molecules and solids were relaxed in rev-vdW-DF2 too, in cells and meshes of their own, and each method has one cutoff for them and the slab. Atoms count as bonded within 1.22 times the sum of their covalent radii plus 0.1 Å, and hollows of different stacking aren't told apart. Wavenumbers are with the slab held still, so by the reduced mass the stretch of a bond to one of its atoms is too low, by up to about half where that atom is much the lighter.", "search": "The learned potential PET-MAD relaxed 112 starts, which were made by docking it at random sites. It then tried 64 changes to the lowest. Another learned potential relaxed 144 more starts. DFT relaxed 5 of the proposed structures.", "known_errors": ["Against 9 binding energies of H, O and small molecules on Ru, Rh and Ir, derived from measurements, the mean absolute error was 0.33 eV (29% of the mean size) in rev-vdW-DF2, 0.49 (43%) in r²SCAN+rVV10, 0.33 (29%) in optB88-vdW and 0.29 (25%) in RPBE. In rev-vdW-DF2, all of them were too strong. RPBE's error is mostly that of NH₃ and two alkanes, which it binds too weakly or not at all. In rev-vdW-DF2, 7 differences between them of over 0.2 eV (0.61 on average) were 25% off, and 100% had the right sign. So rev-vdW-DF2 missed our pass mark (0.2 eV and 25%, with differences under 50% off and 85% right in sign). Trends between faces are barely tested. No measured case had a halogen, a precursor or a large ligand, or was on Mo or a compound.", "In all 26 whole reactions that were checked against tabulated enthalpies (of metal halides, carbonyls and RuO₄), all four methods put the way from the gaseous precursor to the film too far uphill, by a mean 1.6 to 1.9 eV a molecule (47% to 57% of the mean size). Their spread doesn't show this error, and how it's shared among the steps is unknown.", "A random 75 early fragments were searched again, about three times as hard and from another seed. In rev-vdW-DF2 that found a state over 0.1 eV lower (3% of a mean formation energy) in 6 of them, by at most 0.8 eV. The larger ones among them had had about 50 to 65 starts on PET-MAD, where later ones have 112."], "first_starts_that_became_something_else_on_PET-MAD": {"AlH(N(CH3)2)* + H*": 8}, "adsorption_energy_eV": {"reaction": "AlH2(N(CH3)2)(g) → AlH2(N(CH3)2)*", "rev-vdW-DF2": -2.27, "r²SCAN+rVV10": -2.57, "optB88-vdW": -2.31, "RPBE": -1.42, "range": "1.15 eV, 54% of their mean size (0.30 eV without RPBE)", "signs": "agree"}, "formation_energy_eV": {"reaction": "Al(solid) + 2 CH4(g) + NH3(g) → AlH2(N(CH3)2)* + 1.5 H2(g)", "rev-vdW-DF2": 0.1, "r²SCAN+rVV10": 0.18, "optB88-vdW": -0.15, "RPBE": 1.34, "range": "1.49 eV, 337% of their mean size (0.33 eV without RPBE)", "signs": "differ"}, "desorption": {"about": "Whole, by detailed balance with an ideal gas, assuming that every collision sticks with no barrier, on 15 sites a nm². It may react sooner. The adsorbate's atoms vibrate harmonically on a rigid slab, with imaginary modes and those under 50 cm⁻¹ raised to that, which understates the entropy of what is loosely bound.", "°C": [200, 300, 400], "rev-vdW-DF2_zero_point_change_on_adsorbing_eV": 0.05, "free_energy_of_adsorption_at_10_Pa_eV": {"rev-vdW-DF2": [-0.87, -0.59, -0.31], "r²SCAN+rVV10": [-1.16, -0.88, -0.6], "optB88-vdW": [-0.9, -0.62, -0.35], "RPBE": [-0.02, 0.26, 0.54]}, "log10_rate_constant_per_s": {"rev-vdW-DF2": [-5.3, -1.2, 1.6], "r²SCAN+rVV10": [-8.4, -3.8, -0.6], "optB88-vdW": [-5.6, -1.5, 1.3], "RPBE": [3.7, 6.2, 7.9], "range": [12.1, 10.0, 8.5], "range_without_RPBE": [3.1, 2.6, 2.2]}}, "in_rev-vdW-DF2": {"bonded": "Al to 3 Al; N to 1 Al; H to 1 Al", "bonds_to_the_slab_Å": {"Al1–Al(s)": [2.61, 2.71, 3.13], "N6–Al(s)": [2.02], "H12–Al(s)": [1.77]}, "own_bonds_Å": {"Al1–N6": 1.95, "C2–N6": 1.49, "N6–C7": 1.48, "Al1–H11": 1.6, "Al1–H12": 1.74}, "bader_charge_e": "not given, as its basins were doubtful", "work_function_eV": {"clean": 4.06, "with_it": 3.84}, "largest_move_of_a_slab_atom_Å": 0.35, "wavenumbers_cm-1": "76 104 131 192 200 233 245 259 267 307 401 429 517 562 625 879 1012 1075 1088 1140 1187 1203 1338 1381 1408 1423 1436 1440 1451 1836 2895 2898 2952 2956 2985 3000", "poses_and_their_eV_above_it_on_the_structures_mesh": [["Al to 3 Al; N to 1 Al; H to 1 Al", 0.0], ["Al to 3 Al; N to 1 Al; H to 1 Al", 0.02], ["Al to 4 Al and 1 Cu; N to 1 Al; H to 1 Al", 0.18], ["Al to 4 Al and 1 Cu; N to 1 Al; H to 1 Al (×2)", 0.23]], "structure_Å": "Al1 0.00 0.00 2.21; C2 0.88 2.56 2.94; H3 0.67 2.34 4.00; H4 1.61 3.38 2.89; H5 -0.05 2.90 2.46; N6 1.41 1.35 2.26; C7 2.62 0.89 2.98; H8 3.03 0.00 2.49; H9 3.39 1.68 2.98; H10 2.37 0.64 4.02; H11 -0.64 -0.26 3.65; H12 0.98 -1.39 1.85; Al(s) 0.90 -1.42 0.08; Al(s) 1.79 1.73 0.31; Al(s) -1.18 0.63 -0.03"}, "doubts": ["Some of these results are doubtful; see the notes after them."], "notes_on_the_results": {"doubts": ["In DFT 1 of its 5 starts didn't stay whole, and the lowest of those became AlH(N(CH3)2)* + H*, so this minimum may be a high and short-lived one, whose energy is no guide to how strongly the face binds it."]}, "run_times": ["a search for a fragment's poses with the learned potential PET-MAD (100 atoms): 473 s on 16 vCPUs (AMD EPYC).", "relaxations with a learned potential, and not DFT (100 atoms): 30 s on one shared H100.", "rev-vdW-DF2 relaxation of a slab, 6 runs (88 to 100 atoms): 45 to 489 s each on 16 vCPUs (AMD EPYC, Intel Xeon).", "rev-vdW-DF2 single point on a slab, with a search for lower electronic states, 3 runs (88 to 100 atoms): 29 to 243 s each on 16 vCPUs (AMD EPYC).", "r²SCAN+rVV10 single point on a slab, with a search for lower electronic states, 2 runs (88 to 100 atoms): 112 to 392 s each on 16 vCPUs (AMD EPYC, Intel Xeon).", "optB88-vdW single point on a slab, with a search for lower electronic states, 2 runs (88 to 100 atoms): 32 to 67 s each on 16 vCPUs (AMD EPYC).", "RPBE single point on a slab, with a search for lower electronic states, 2 runs (88 to 100 atoms): 34 to 37 s each on 16 vCPUs (AMD EPYC).", "rev-vdW-DF2 force constants of an adsorbate by finite differences in the DFT code, 2 runs (100 atoms): 767 to 940 s each on 16 vCPUs (AMD EPYC)."]}